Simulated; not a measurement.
{"formula": "MnFeOTe", "space_group": "P2_1/m", "property": "band gap", "method": {"name": "HSE06, without phonons or spin–orbit coupling", "program": "dft", "known_error": "In our tests HSE06 left no gap in two magnets that are measured to have one of about 1 eV or more."}, "notes": ["The calculation keeps the crystal's symmetry, so it could miss a gap that needs orbitals or charges to order, or atoms to pair.", "The remaining notes are on the crystal's structure and ground state.", "r²SCAN can give a metal moments that are too large, or that the real one lacks, and can choose the wrong order.", "r²SCAN puts the magnetic metals Cr, Fe and Co too low in energy beside many of their compounds, so this crystal's energy above the hull may be too high."], "caution": "Some of these results are doubtful; see the notes after them.", "values": {"band_gap_eV": 0.0}, "structure": {"cell": {"a": 6.141, "b": 3.906, "c": 7.015, "beta": 115.27}, "sites": [["Mn", "2e", 0.0414, 0.25, 0.1783], ["Fe", "2e", 0.5801, 0.25, 0.6313], ["O", "2e", 0.9008, 0.25, 0.8481], ["Te", "2e", 0.6506, 0.25, 0.2846]], "relaxed_in": "r²SCAN", "starting_structure": "a calculated one from the Open Quantum Materials Database"}, "ground_state": {"method": "r²SCAN", "program": "dft", "energy_above_hull_meV_per_atom": 89, "band_gap_eV": 0.0, "band_gap_with_spin_orbit_eV": 0.0, "magnetic_order": "ferrimagnetic"}, "notes_on_the_results": {"notes": ["It isn't counted as a half-metal in HSE06: the majority spin has a gap of 0.74 eV, but the Fermi level lies at or beyond its upper edge.", "HSE06's state is the lower of two that were found with the d or f orbitals filled differently, by 6 meV per atom.", "The remaining notes are on the crystal's structure and ground state.", "The crystal's relaxation moved far from the starting structure.", "The crystal's relaxation began in space group P4/nmm with 8 atoms in the primitive cell, and didn't keep that symmetry.", "Against the structure on which the magnetic orders were first compared, the lowest one's relaxation strains the crystal by up to 28.4% and shifts atoms by up to 1.72 Å."]}, "run_times": {"this_property": ["HSE06 single point with band energies, 2 runs (8 atoms, 96 k-points, bands at 4 k-points, spin-polarised): 51 to 69 s each on 16 vCPUs (AMD EPYC).", "PBEsol+U single point, 2 runs (8 atoms, 16 k-points, spin-polarised): 7 to 10 s each on 4 vCPUs (AMD EPYC).", "PBEsol+U search for the lowest filling of the orbitals (8 atoms, 16 k-points, spin-polarised, light settings): 40 s on 4 vCPUs (AMD EPYC).", "Together these used 36 vCPU-minutes."]}}